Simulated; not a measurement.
{"formula": "C4H6CdClN2O4P", "space_group": "P-1", "property": "infrared spectrum", "method": {"name": "r²SCAN+rVV10, from the harmonic vibrations at Γ and the Born charges, with the response to a field in r²SCAN", "program": "dft", "known_error": "In our tests of r²SCAN on 200 measured infrared and Raman lines of 41 crystals, half of the frequencies were within 1.6% and nine in ten within 7%, soft ones worst, but no intensity was compared with a measurement."}, "notes": ["By symmetry, the optical modes are 57Ag, seen in Raman spectra alone; and 54Au, seen in infrared spectra alone.", "Only a few kinds of bond are examined in naming a mode's motion, so it may also stretch others.", "The lines are at their harmonic, transverse frequencies. Stability away from Γ wasn't calculated. Intensities are areas, averaged over directions and for a mole of the formula as it's written. A relative one has the largest as 100, and is null where symmetry forbids the line. Only the main shares of the kinetic energy are given.", "The remaining notes are on the crystal's structure and ground state.", "The gap in r²SCAN+rVV10 is typically 20 to 30% too narrow, by our tests."], "caution": "Some of these results are doubtful; see the notes after them.", "structure": {"cell": {"a": 5.633, "b": 6.894, "c": 11.432, "alpha": 78.14, "beta": 76.51, "gamma": 72.62}, "sites": [["Cd", "2i", 0.0014, 0.4657, 0.1793], ["C", "2i", 0.3172, 0.0641, 0.74], ["C", "2i", 0.3094, 0.9882, 0.1395], ["C", "2i", 0.4823, 0.1131, 0.2611], ["C", "2i", 0.4923, 0.1885, 0.8599], ["P", "2i", 0.4611, 0.3178, 0.3444], ["O", "2i", 0.0825, 0.7863, 0.4516], ["O", "2i", 0.2759, 0.6617, 0.6649], ["O", "2i", 0.2666, 0.5023, 0.2945], ["O", "2i", 0.3668, 0.2422, 0.4807], ["N", "2i", 0.3049, 0.2139, 0.8004], ["N", "2i", 0.2977, 0.1383, 0.1993], ["H", "2i", 0.1675, 0.7499, 0.5218], ["H", "2i", 0.1675, 0.6799, 0.3992], ["H", "2i", 0.1606, 0.0109, 0.0888], ["H", "2i", 0.164, 0.0817, 0.6932], ["H", "2i", 0.1815, 0.2329, 0.5036], ["H", "2i", 0.483, 0.3096, 0.9093], ["Cl", "2i", 0.1919, 0.6619, 0.9723]], "relaxed_in": "r²SCAN+rVV10", "starting_structure": "a measured one from the Crystallography Open Database"}, "values": {"infrared_active_lines": 54, "strongest_line_cm-1": 2456, "its_intensity_km_per_mol": 4166, "total_intensity_km_per_mol": 11935, "highest_polar_longitudinal_frequency_cm-1": 3497, "lines": [{"frequency_cm-1": 42, "symmetry": "Ag", "relative_intensity": null, "raman_active": true, "kinetic_energy": "Cd 42%, O 30%"}, {"frequency_cm-1": 49, "symmetry": "Ag", "relative_intensity": null, "raman_active": true, "kinetic_energy": "Cd 48%, C 16%"}, {"frequency_cm-1": 89, "symmetry": "Au", "relative_intensity": 0, "raman_active": false, "kinetic_energy": "O 27%, Cd 19%, C 19%"}, {"frequency_cm-1": 92, "symmetry": "Ag", "relative_intensity": null, "raman_active": true, "kinetic_energy": "Cd 53%, O 28%"}, {"frequency_cm-1": 97, "symmetry": "Au", "relative_intensity": 0, "raman_active": false, "kinetic_energy": "C 32%, Cl 20%, Cd 18%"}, {"frequency_cm-1": 105, "symmetry": "Ag", "relative_intensity": null, "raman_active": true, "kinetic_energy": "Cd 24%, O 21%, C 21%"}, {"frequency_cm-1": 116, "symmetry": "Au", "relative_intensity": 0, "raman_active": false, "kinetic_energy": "O 39%, Cl 31%, Cd 16%"}, {"frequency_cm-1": 117, "symmetry": "Ag", "relative_intensity": null, "raman_active": true, "kinetic_energy": "Cl 40%, C 21%"}, {"frequency_cm-1": 119, "symmetry": "Au", "relative_intensity": 0, "raman_active": false, "kinetic_energy": "O 56%, Cd 18%"}, {"frequency_cm-1": 122, "symmetry": "Ag", "relative_intensity": null, "raman_active": true, "kinetic_energy": "Cl 42%, O 27%"}, {"frequency_cm-1": 125, "symmetry": "Ag", "relative_intensity": null, "raman_active": true, "kinetic_energy": "O 67%"}, {"frequency_cm-1": 126, "symmetry": "Ag", "relative_intensity": null, "raman_active": true, "kinetic_energy": "O 34%, Cd 24%"}, {"frequency_cm-1": 128, "symmetry": "Au", "relative_intensity": 1, "raman_active": false, "kinetic_energy": "O 50%, Cl 21%"}, {"frequency_cm-1": 135, "symmetry": "Au", "relative_intensity": 0, "raman_active": false, "kinetic_energy": "O 38%, Cd 31%"}, {"frequency_cm-1": 141, "symmetry": "Ag", "relative_intensity": null, "raman_active": true, "kinetic_energy": "O 68%"}, {"frequency_cm-1": 156, "symmetry": "Au", "relative_intensity": 0, "raman_active": false, "kinetic_energy": "C 38%, O 31%", "motion": "bends C₄H₄PO₃N₂ groups"}, {"frequency_cm-1": 160, "symmetry": "Ag", "relative_intensity": null, "raman_active": true, "kinetic_energy": "O 31%, Cl 28%, Cd 21%"}, {"frequency_cm-1": 167, "symmetry": "Au", "relative_intensity": 3, "raman_active": false, "kinetic_energy": "Cl 47%, Cd 25%, O 19%"}, {"frequency_cm-1": 178, "symmetry": "Au", "relative_intensity": 0, "raman_active": false, "kinetic_energy": "O 58%, Cl 19%", "motion": "shifts H₂O groups"}, {"frequency_cm-1": 179, "symmetry": "Ag", "relative_intensity": null, "raman_active": true, "kinetic_energy": "C 42%, O 16%"}, {"frequency_cm-1": 183, "symmetry": "Ag", "relative_intensity": null, "raman_active": true, "kinetic_energy": "O 36%, C 23%, N 15%"}, {"frequency_cm-1": 189, "symmetry": "Ag", "relative_intensity": null, "raman_active": true, "kinetic_energy": "Cl 30%, N 23%, O 19%"}, {"frequency_cm-1": 190, "symmetry": "Au", "relative_intensity": 0, "raman_active": false, "kinetic_energy": "N 47%, C 24%, O 15%"}, {"frequency_cm-1": 196, "symmetry": "Ag", "relative_intensity": null, "raman_active": true, "kinetic_energy": "C 27%, O 22%, N 18%"}, {"frequency_cm-1": 202, "symmetry": "Au", "relative_intensity": 2, "raman_active": false, "kinetic_energy": "O 44%, C 17%"}, {"frequency_cm-1": 208, "symmetry": "Au", "relative_intensity": 1, "raman_active": false, "kinetic_energy": "O 30%, C 21%, N 15%"}, {"frequency_cm-1": 211, "symmetry": "Ag", "relative_intensity": null, "raman_active": true, "kinetic_energy": "O 54%"}, {"frequency_cm-1": 219, "symmetry": "Au", "relative_intensity": 1, "raman_active": false, "kinetic_energy": "Cl 59%, O 19%"}, {"frequency_cm-1": 228, "symmetry": "Ag", "relative_intensity": null, "raman_active": true, "kinetic_energy": "Cl 88%"}, {"frequency_cm-1": 245, "symmetry": "Au", "relative_intensity": 0, "raman_active": false, "kinetic_energy": "O 43%, C 24%, N 16%", "motion": "bends C₄H₄PO₃N₂ groups"}, {"frequency_cm-1": 247, "symmetry": "Ag", "relative_intensity": null, "raman_active": true, "kinetic_energy": "O 48%, C 25%", "motion": "bends C₄H₄PO₃N₂ groups"}, {"frequency_cm-1": 274, "symmetry": "Ag", "relative_intensity": null, "raman_active": true, "kinetic_energy": "C 40%, O 35%", "motion": "bends C₄H₄PO₃N₂ groups"}, {"frequency_cm-1": 275, "symmetry": "Au", "relative_intensity": 0, "raman_active": false, "kinetic_energy": "O 41%, C 35%", "motion": "bends C₄H₄PO₃N₂ groups"}, {"frequency_cm-1": 311, "symmetry": "Ag", "relative_intensity": null, "raman_active": true, "kinetic_energy": "O 69%"}, {"frequency_cm-1": 314, "symmetry": "Au", "relative_intensity": 1, "raman_active": false, "kinetic_energy": "O 67%"}, {"frequency_cm-1": 352, "symmetry": "Au", "relative_intensity": 2, "raman_active": false, "kinetic_energy": "O 46%, C 28%", "motion": "bends C₄H₄PO₃N₂ groups"}, {"frequency_cm-1": 368, "symmetry": "Ag", "relative_intensity": null, "raman_active": true, "kinetic_energy": "O 54%, C 21%", "motion": "bends C₄H₄PO₃N₂ groups"}, {"frequency_cm-1": 387, "symmetry": "Ag", "relative_intensity": null, "raman_active": true, "kinetic_energy": "O 60%, C 18%", "motion": "bends C₄H₄PO₃N₂ groups"}, {"frequency_cm-1": 401, "symmetry": "Au", "relative_intensity": 0, "raman_active": false, "kinetic_energy": "O 60%, C 16%", "motion": "bends C₄H₄PO₃N₂ groups"}, {"frequency_cm-1": 418, "symmetry": "Ag", "relative_intensity": null, "raman_active": true, "kinetic_energy": "O 36%, C 29%, N 18%", "motion": "bends C₄H₄PO₃N₂ groups"}, {"frequency_cm-1": 425, "symmetry": "Au", "relative_intensity": 0, "raman_active": false, "kinetic_energy": "C 35%, N 28%, O 19%", "motion": "bends C₄H₄PO₃N₂ groups"}, {"frequency_cm-1": 442, "symmetry": "Au", "relative_intensity": 3, "raman_active": false, "kinetic_energy": "O 45%, N 30%", "motion": "bends C₄H₄PO₃N₂ groups"}, {"frequency_cm-1": 455, "symmetry": "Ag", "relative_intensity": null, "raman_active": true, "kinetic_energy": "N 40%, O 31%, C 17%", "motion": "bends C₄H₄PO₃N₂ groups"}, {"frequency_cm-1": 513, "symmetry": "Ag", "relative_intensity": null, "raman_active": true, "kinetic_energy": "O 66%, P 22%", "motion": "bends C₄H₄PO₃N₂ groups"}, {"frequency_cm-1": 519, "symmetry": "Au", "relative_intensity": 1, "raman_active": false, "kinetic_energy": "O 63%, P 16%", "motion": "bends C₄H₄PO₃N₂ groups"}, {"frequency_cm-1": 539, "symmetry": "Ag", "relative_intensity": null, "raman_active": true, "kinetic_energy": "C 46%, O 22%", "motion": "bends C₄H₄PO₃N₂ groups"}, {"frequency_cm-1": 541, "symmetry": "Au", "relative_intensity": 0, "raman_active": false, "kinetic_energy": "C 43%, O 27%", "motion": "bends C₄H₄PO₃N₂ groups"}, {"frequency_cm-1": 554, "symmetry": "Au", "relative_intensity": 3, "raman_active": false, "kinetic_energy": "P 32%, O 30%, H 28%", "motion": "bends C₄H₄PO₃N₂ groups"}, {"frequency_cm-1": 574, "symmetry": "Ag", "relative_intensity": null, "raman_active": true, "kinetic_energy": "O 33%, P 31%, H 26%", "motion": "bends C₄H₄PO₃N₂ groups"}, {"frequency_cm-1": 604, "symmetry": "Au", "relative_intensity": 8, "raman_active": false, "kinetic_energy": "H 63%, P 16%, O 16%", "motion": "turns H₂O groups"}, {"frequency_cm-1": 621, "symmetry": "Ag", "relative_intensity": null, "raman_active": true, "kinetic_energy": "H 69%, O 15%", "motion": "turns H₂O groups"}, {"frequency_cm-1": 673, "symmetry": "Ag", "relative_intensity": null, "raman_active": true, "kinetic_energy": "N 57%, C 36%", "motion": "bends C₄H₄PO₃N₂ groups"}, {"frequency_cm-1": 673, "symmetry": "Au", "relative_intensity": 0, "raman_active": false, "kinetic_energy": "N 58%, C 36%", "motion": "bends C₄H₄PO₃N₂ groups"}, {"frequency_cm-1": 699, "symmetry": "Ag", "relative_intensity": null, "raman_active": true, "kinetic_energy": "H 95%", "motion": "turns H₂O groups"}, {"frequency_cm-1": 707, "symmetry": "Au", "relative_intensity": 3, "raman_active": false, "kinetic_energy": "H 95%", "motion": "turns H₂O groups"}, {"frequency_cm-1": 765, "symmetry": "Ag", "relative_intensity": null, "raman_active": true, "kinetic_energy": "H 92%", "motion": "turns H₂O groups"}, {"frequency_cm-1": 766, "symmetry": "Au", "relative_intensity": 1, "raman_active": false, "kinetic_energy": "H 80%", "motion": "turns H₂O groups"}, {"frequency_cm-1": 782, "symmetry": "Au", "relative_intensity": 1, "raman_active": false, "kinetic_energy": "C 64%, N 15%"}, {"frequency_cm-1": 782, "symmetry": "Ag", "relative_intensity": null, "raman_active": true, "kinetic_energy": "C 64%, N 19%", "motion": "bends C₄H₄PO₃N₂ groups"}, {"frequency_cm-1": 784, "symmetry": "Ag", "relative_intensity": null, "raman_active": true, "kinetic_energy": "C 56%, N 27%", "motion": "bends C₄H₄PO₃N₂ groups"}, {"frequency_cm-1": 785, "symmetry": "Au", "relative_intensity": 0, "raman_active": false, "kinetic_energy": "C 50%, N 29%, H 20%", "motion": "bends C₄H₄PO₃N₂ groups"}, {"frequency_cm-1": 897, "symmetry": "Ag", "relative_intensity": null, "raman_active": true, "kinetic_energy": "H 79%, C 19%", "motion": "bends C₄H₄PO₃N₂ groups"}, {"frequency_cm-1": 900, "symmetry": "Au", "relative_intensity": 0, "raman_active": false, "kinetic_energy": "H 79%, C 20%", "motion": "bends C₄H₄PO₃N₂ groups"}, {"frequency_cm-1": 957, "symmetry": "Au", "relative_intensity": 7, "raman_active": false, "kinetic_energy": "O 78%, P 15%", "motion": "stretches P–O"}, {"frequency_cm-1": 958, "symmetry": "Ag", "relative_intensity": null, "raman_active": true, "kinetic_energy": "O 79%, P 16%", "motion": "stretches P–O"}, {"frequency_cm-1": 994, "symmetry": "Ag", "relative_intensity": null, "raman_active": true, "kinetic_energy": "H 77%, C 23%", "motion": "bends C₄H₄PO₃N₂ groups"}, {"frequency_cm-1": 996, "symmetry": "Au", "relative_intensity": 0, "raman_active": false, "kinetic_energy": "H 76%, C 22%", "motion": "bends C₄H₄PO₃N₂ groups"}, {"frequency_cm-1": 1025, "symmetry": "Au", "relative_intensity": 0, "raman_active": false, "kinetic_energy": "H 71%, C 28%", "motion": "bends C₄H₄PO₃N₂ groups"}, {"frequency_cm-1": 1027, "symmetry": "Ag", "relative_intensity": null, "raman_active": true, "kinetic_energy": "H 71%, C 29%", "motion": "bends C₄H₄PO₃N₂ groups"}, {"frequency_cm-1": 1047, "symmetry": "Au", "relative_intensity": 8, "raman_active": false, "kinetic_energy": "H 87%", "motion": "bends C₄H₄PO₃N₂ groups"}, {"frequency_cm-1": 1057, "symmetry": "Ag", "relative_intensity": null, "raman_active": true, "kinetic_energy": "C 50%, N 41%"}, {"frequency_cm-1": 1057, "symmetry": "Au", "relative_intensity": 2, "raman_active": false, "kinetic_energy": "C 50%, N 41%"}, {"frequency_cm-1": 1068, "symmetry": "Ag", "relative_intensity": null, "raman_active": true, "kinetic_energy": "O 56%, P 35%", "motion": "stretches P–O symmetrically"}, {"frequency_cm-1": 1070, "symmetry": "Au", "relative_intensity": 11, "raman_active": false, "kinetic_energy": "O 45%, P 29%", "motion": "stretches P–O symmetrically"}, {"frequency_cm-1": 1080, "symmetry": "Ag", "relative_intensity": null, "raman_active": true, "kinetic_energy": "H 84%", "motion": "bends C₄H₄PO₃N₂ groups"}, {"frequency_cm-1": 1087, "symmetry": "Ag", "relative_intensity": null, "raman_active": true, "kinetic_energy": "H 39%, C 32%, N 21%"}, {"frequency_cm-1": 1089, "symmetry": "Au", "relative_intensity": 2, "raman_active": false, "kinetic_energy": "C 33%, H 29%, N 22%"}, {"frequency_cm-1": 1148, "symmetry": "Ag", "relative_intensity": null, "raman_active": true, "kinetic_energy": "O 52%, P 42%", "motion": "stretches P–O antisymmetrically"}, {"frequency_cm-1": 1149, "symmetry": "Au", "relative_intensity": 21, "raman_active": false, "kinetic_energy": "O 53%, P 43%", "motion": "stretches P–O antisymmetrically"}, {"frequency_cm-1": 1198, "symmetry": "Au", "relative_intensity": 1, "raman_active": false, "kinetic_energy": "C 47%, H 46%"}, {"frequency_cm-1": 1198, "symmetry": "Ag", "relative_intensity": null, "raman_active": true, "kinetic_energy": "H 50%, C 40%"}, {"frequency_cm-1": 1204, "symmetry": "Ag", "relative_intensity": null, "raman_active": true, "kinetic_energy": "C 62%, H 25%"}, {"frequency_cm-1": 1204, "symmetry": "Au", "relative_intensity": 0, "raman_active": false, "kinetic_energy": "C 57%, H 27%"}, {"frequency_cm-1": 1250, "symmetry": "Au", "relative_intensity": 2, "raman_active": false, "kinetic_energy": "C 60%, N 39%", "motion": "stretches C–N antisymmetrically"}, {"frequency_cm-1": 1258, "symmetry": "Ag", "relative_intensity": null, "raman_active": true, "kinetic_energy": "C 60%, N 39%", "motion": "stretches C–N antisymmetrically"}, {"frequency_cm-1": 1305, "symmetry": "Ag", "relative_intensity": null, "raman_active": true, "kinetic_energy": "H 66%, C 22%", "motion": "bends C₄H₄PO₃N₂ groups"}, {"frequency_cm-1": 1306, "symmetry": "Au", "relative_intensity": 0, "raman_active": false, "kinetic_energy": "H 68%, C 22%", "motion": "bends C₄H₄PO₃N₂ groups"}, {"frequency_cm-1": 1390, "symmetry": "Ag", "relative_intensity": null, "raman_active": true, "kinetic_energy": "H 95%", "motion": "bends C₄H₄PO₃N₂ groups"}, {"frequency_cm-1": 1400, "symmetry": "Au", "relative_intensity": 7, "raman_active": false, "kinetic_energy": "H 95%", "motion": "bends C₄H₄PO₃N₂ groups"}, {"frequency_cm-1": 1427, "symmetry": "Ag", "relative_intensity": null, "raman_active": true, "kinetic_energy": "H 52%, C 29%, N 19%"}, {"frequency_cm-1": 1428, "symmetry": "Au", "relative_intensity": 3, "raman_active": false, "kinetic_energy": "H 52%, C 29%, N 18%"}, {"frequency_cm-1": 1491, "symmetry": "Ag", "relative_intensity": null, "raman_active": true, "kinetic_energy": "C 48%, H 42%"}, {"frequency_cm-1": 1491, "symmetry": "Au", "relative_intensity": 0, "raman_active": false, "kinetic_energy": "C 48%, H 42%"}, {"frequency_cm-1": 1554, "symmetry": "Au", "relative_intensity": 0, "raman_active": false, "kinetic_energy": "C 52%, N 42%", "motion": "stretches C–N antisymmetrically"}, {"frequency_cm-1": 1555, "symmetry": "Ag", "relative_intensity": null, "raman_active": true, "kinetic_energy": "C 52%, N 43%", "motion": "stretches C–N antisymmetrically"}, {"frequency_cm-1": 1622, "symmetry": "Ag", "relative_intensity": null, "raman_active": true, "kinetic_energy": "C 74%, H 16%"}, {"frequency_cm-1": 1622, "symmetry": "Au", "relative_intensity": 0, "raman_active": false, "kinetic_energy": "C 73%, H 17%"}, {"frequency_cm-1": 1651, "symmetry": "Ag", "relative_intensity": null, "raman_active": true, "kinetic_energy": "H 93%", "motion": "bends H₂O groups"}, {"frequency_cm-1": 1651, "symmetry": "Au", "relative_intensity": 1, "raman_active": false, "kinetic_energy": "H 92%", "motion": "bends H₂O groups"}, {"frequency_cm-1": 2443, "symmetry": "Ag", "relative_intensity": null, "raman_active": true, "kinetic_energy": "H 92%", "motion": "stretches O–H"}, {"frequency_cm-1": 2456, "symmetry": "Au", "relative_intensity": 100, "raman_active": false, "kinetic_energy": "H 92%", "motion": "stretches O–H"}, {"frequency_cm-1": 3173, "symmetry": "Au", "relative_intensity": 1, "raman_active": false, "kinetic_energy": "H 92%", "motion": "stretches C–H"}, {"frequency_cm-1": 3173, "symmetry": "Ag", "relative_intensity": null, "raman_active": true, "kinetic_energy": "H 92%", "motion": "stretches C–H"}, {"frequency_cm-1": 3186, "symmetry": "Au", "relative_intensity": 1, "raman_active": false, "kinetic_energy": "H 91%", "motion": "stretches C–H"}, {"frequency_cm-1": 3188, "symmetry": "Ag", "relative_intensity": null, "raman_active": true, "kinetic_energy": "H 91%", "motion": "stretches C–H"}, {"frequency_cm-1": 3198, "symmetry": "Au", "relative_intensity": 1, "raman_active": false, "kinetic_energy": "H 91%", "motion": "stretches C–H"}, {"frequency_cm-1": 3198, "symmetry": "Ag", "relative_intensity": null, "raman_active": true, "kinetic_energy": "H 91%", "motion": "stretches C–H"}, {"frequency_cm-1": 3421, "symmetry": "Au", "relative_intensity": 19, "raman_active": false, "kinetic_energy": "H 96%", "motion": "stretches O–H symmetrically"}, {"frequency_cm-1": 3430, "symmetry": "Ag", "relative_intensity": null, "raman_active": true, "kinetic_energy": "H 95%", "motion": "stretches O–H"}, {"frequency_cm-1": 3450, "symmetry": "Ag", "relative_intensity": null, "raman_active": true, "kinetic_energy": "H 94%", "motion": "stretches O–H"}, {"frequency_cm-1": 3469, "symmetry": "Au", "relative_intensity": 58, "raman_active": false, "kinetic_energy": "H 92%", "motion": "stretches O–H antisymmetrically"}]}, "ground_state": {"method": "r²SCAN+rVV10", "program": "dft", "energy_above_hull_meV_per_atom": 207, "magnetic_order": "none"}, "notes_on_the_results": {"notes": ["The Born charges, as means over directions and each element's atoms, are 2.46 for Cd, −0.01 for C, 3.21 for P, −1.57 for O, −0.44 for N, 0.45 for H and −1.14 for Cl. A line's dipole needn't follow from the mean Born charges, since their principal values run from −0.57 to 0.45 for C, from −2.64 to −0.77 for O, from −0.88 to −0.05 for N and from 0.09 to 2.00 for H.", "A proton lies in a short hydrogen bond, which harmonic vibrations describe poorly."]}, "run_times": {"this_property": ["r²SCAN+rVV10 finite-difference Γ-point phonons with their ground state (38 atoms, 24 k-points): 5.0 min on 16 vCPUs (AMD EPYC).", "r²SCAN DFPT permittivity and Born charges with their ground state (38 atoms, 24 k-points, further k-points of its own for the field's response): 42 s on 16 vCPUs (Intel Xeon).", "Together these used 92 vCPU-minutes."]}}